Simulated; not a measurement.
{"formula": "Hf6Al2N", "space_group": "Fm-3m", "property": "phonon spectrum", "method": {"name": "harmonic phonons by finite displacements in r²SCAN", "program": "The DFT code for the forces and phonopy 4.13 for the interpolation, with our own scripts for the force constants and sums", "known_error": "In our tests on crystals that r²SCAN makes metals without moments, the entropy at 298 K was typically 2% from the measured one and at worst 13% too low (13 crystals), the highest optical frequency at Γ, without any longitudinal shift, typically 4% and at worst 14% (14), and the zone's boundary wasn't tested."}, "notes": ["The force constants are from frozen waves at 3 distinct wavevectors, on a superlattice that is at least 12 Å across.", "The electrons are smeared by 0.15 eV, which weakens any anomaly that comes from the Fermi surface.", "The sums over the modes are given whether or not the crystal survives to each temperature, and leave out anharmonicity, thermal expansion and the electrons' part.", "The k-points can move a metal's low modes far: in our tests a denser mesh raised one by half in one metal, and made a large imaginary one real in another.", "An instability that the Fermi surface causes between the calculated wavevectors could be missed, as could a weak one to a uniform strain.", "The Debye temperature is that of a Debye spectrum with the same mean frequency, and can lie far from the usual one, which rests on the sound waves.", "The dispersion's lines are in the reciprocal axes of the conventional cell, and run from Γ up to the wave that doubles the primitive cell. A point with * is interpolated, which is least sure for the lowest branches, and can make a real mode imaginary.", "The values leave out spin–orbit coupling."], "structure": {"cell": {"a": 8.74}, "sites": [["Hf", "24e", 0.2551, 0, 0], ["Al", "8c", 0.25, 0.25, 0.25], ["N", "4a", 0, 0, 0]], "relaxed_in": "r²SCAN", "starting_structure": "a calculated one from the Alexandria database"}, "values": {"has_imaginary_modes": false, "highest_frequency_cm-1": 501, "optical_frequencies_at_gamma_cm-1": [74, 74, 74, 110, 110, 111, 111, 111, 136, 136, 136, 138, 138, 138, 202, 236, 236, 236, 247, 247, 247, 500, 500, 500], "frequencies_at_zone_boundary_cm-1": {"X": [34, 76, 76, 78, 78, 79, 86, 99, 99, 109, 126, 126, 133, 137, 140, 154, 154, 180, 247, 247, 250, 253, 253, 257, 486, 486, 493], "L": [53, 53, 67, 67, 77, 94, 94, 97, 103, 103, 110, 113, 130, 130, 146, 146, 159, 186, 241, 241, 249, 249, 250, 256, 479, 498, 498]}, "dispersion_cm-1": {"(ζ, 0, 0)": {"ζ = 0": [0, 0, 0, 74, 74, 74, 110, 110, 111, 111, 111, 136, 136, 136, 138, 138, 138, 202, 236, 236, 236, 247, 247, 247, 500, 500, 500], "ζ = 1/2*": [47, 47, 56, 70, 76, 76, 105, 106, 106, 108, 113, 121, 131, 131, 146, 146, 146, 194, 241, 241, 245, 248, 250, 250, 493, 493, 497], "ζ = 1": [34, 76, 76, 78, 78, 79, 86, 99, 99, 109, 126, 126, 133, 137, 140, 154, 154, 180, 247, 247, 250, 253, 253, 257, 486, 486, 493]}, "(ζ, ζ, 0)": {"ζ = 0": [0, 0, 0, 74, 74, 74, 110, 110, 111, 111, 111, 136, 136, 136, 138, 138, 138, 202, 236, 236, 236, 247, 247, 247, 500, 500, 500], "ζ = 1/2*": [45, 58, 65, 66, 78, 86, 92, 98, 105, 114, 117, 120, 127, 130, 145, 146, 154, 188, 244, 244, 246, 250, 251, 252, 486, 492, 498], "ζ = 1": [34, 76, 76, 78, 78, 79, 86, 99, 99, 109, 126, 126, 133, 137, 140, 154, 154, 180, 247, 247, 250, 253, 253, 257, 486, 486, 493]}, "(ζ, ζ, ζ)": {"ζ = 0": [0, 0, 0, 74, 74, 74, 110, 110, 111, 111, 111, 136, 136, 136, 138, 138, 138, 202, 236, 236, 236, 247, 247, 247, 500, 500, 500], "ζ = 1/4*": [32, 32, 69, 69, 70, 73, 103, 103, 110, 110, 113, 126, 130, 130, 144, 144, 145, 196, 239, 239, 243, 247, 247, 251, 490, 499, 499], "ζ = 1/2": [53, 53, 67, 67, 77, 94, 94, 97, 103, 103, 110, 113, 130, 130, 146, 146, 159, 186, 241, 241, 249, 249, 250, 256, 479, 498, 498]}}, "density_of_states": {"bin_width_cm-1": 40, "percent_of_modes": [1, 18, 21, 22, 4, 1, 21, 0, 0, 0, 0, 0, 11]}, "mean_frequency_cm-1": 181, "mean_frequency_by_element_cm-1": {"Hf": 111, "Al": 245, "N": 475}, "debye_temperature_of_the_mean_frequency_K": 348, "widest_gap_cm-1": 222, "branch_groups": [{"branches": 17, "range_cm-1": [0, 159], "kinetic_energy_percent": {"Hf": 99}}, {"branches": 1, "range_cm-1": [179, 202], "kinetic_energy_percent": {"Hf": 100}}, {"branches": 6, "range_cm-1": [236, 257], "kinetic_energy_percent": {"Al": 98}}, {"branches": 3, "range_cm-1": [479, 501], "kinetic_energy_percent": {"N": 95}}], "zero_point_energy_meV_per_atom": 33.8, "vibrational_free_energy_meV_per_atom": {"50 K": 33, "100 K": 28, "200 K": 8, "298 K": -23, "600 K": -160, "1000 K": -401}, "vibrational_entropy_J_per_K_mol_atoms": {"50 K": 4.5, "100 K": 13.0, "200 K": 25.9, "298 K": 34.7, "600 K": 51.3, "1000 K": 63.9}, "isochoric_heat_capacity_J_per_K_mol_atoms": {"50 K": 8.5, "100 K": 15.7, "200 K": 21.1, "298 K": 22.9, "600 K": 24.4, "1000 K": 24.7}, "isochoric_specific_heat_at_298_K_J_per_g_K": 0.181, "mean_on_site_force_constant_N_per_m": {"Hf": 156, "Al": 97, "N": 191}, "rms_displacement_along_one_axis_at_298_K_Å": {"Hf": 0.077, "Al": 0.08, "N": 0.077}, "rms_displacement_along_one_axis_at_0_K_Å": {"Hf": 0.032, "Al": 0.052, "N": 0.054}}, "ground_state": {"method": "r²SCAN", "program": "dft", "energy_above_hull_meV_per_atom": 108, "magnetic_order": "none"}, "notes_on_the_results": {"notes": ["The zone's boundary is listed only where a wave doubles the cell. The softest mode there has 100% of its kinetic energy on Hf, and moves the atoms mostly across the wavevector. Hf moves furthest."]}, "run_times": {"this_property": ["r²SCAN single point (9 atoms, 8×8×8 k-mesh): 16 s on 4 vCPUs (Intel Xeon).", "r²SCAN single point, 11 runs: from 27 s (9 atoms, 8×8×8 k-mesh) to 2.6 min (18 atoms, 256 k-points) on 16 vCPUs, summing to 16 min.", "phonopy, phonon spectrum and thermal properties from given force constants (9 atoms): 2 s on 4 vCPUs (AMD EPYC).", "phonopy, phonon density of states from given force constants (9 atoms): 2 s on 4 vCPUs (AMD EPYC).", "phonopy, phonon dispersion from given force constants (9 atoms): 2 s on 4 vCPUs (AMD EPYC).", "Together these used 4.3 vCPU-hours."]}}